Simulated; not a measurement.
{"formula": "YMnAlO5", "space_group": "Pbam", "property": "infrared spectrum", "method": {"name": "r²SCAN+U (U = 1.7 eV on Mn), from the harmonic vibrations at Γ and the Born charges, with those charges from Berry phases, and with the electronic permittivity in HSE06", "program": "dft", "known_error": "In our tests of r²SCAN on 200 measured infrared and Raman lines of 41 crystals, half of the frequencies were within 1.6% and nine in ten within 7%, soft ones worst, but no intensity was compared with a measurement; none of those tests was on a magnet."}, "notes": ["In our tests HSE06's electronic permittivity was 5% below the measured one in MnO, and 7 to 25% below PBEsol+U's in four oxides.", "By symmetry, the optical modes are 13Ag + 13B1g + 11B2g + 11B3g, seen in Raman spectra alone; 8B1u + 14B2u + 14B3u, seen in infrared spectra alone; and 9Au, seen in neither.", "Only a few kinds of bond are examined in naming a mode's motion, so it may also stretch others.", "The magnetic order has less symmetry than the atoms, and the modes are averaged over its domains, so any splitting that it causes is left out.", "The lines are at their harmonic, transverse frequencies. Stability away from Γ wasn't calculated. Intensities are areas, averaged over directions and for a mole of the formula as it's written. A relative one has the largest as 100, and is null where symmetry forbids the line. Brackets give the direction of the field that is absorbed. Only the main shares of the kinetic energy are given.", "The remaining notes are on the crystal's structure and ground state.", "In our tests on oxides, the gap in r²SCAN with a U missed measured ones by 0.5 eV on average, and was about as often too wide as too narrow.", "r²SCAN+U can choose the wrong magnetic order, or give one to a crystal that really has none."], "caution": "Some of these results are doubtful; see the notes after them.", "structure": {"cell": {"a": 7.208, "b": 8.365, "c": 5.587}, "sites": [["Y", "4g", 0.1339, 0.331, 0], ["Mn", "4e", 0, 0, 0.2551], ["Al", "4h", 0.1067, 0.6419, 0.5], ["O", "4f", 0, 0.5, 0.2797], ["O", "4g", 0.1614, 0.0557, 0], ["O", "4h", 0.1587, 0.0704, 0.5], ["O", "8i", 0.1041, 0.791, 0.2521]], "relaxed_in": "r²SCAN+U (U = 1.7 eV on Mn)", "starting_structure": "a guess, made by putting other elements into another crystal's structure, and relaxing or resizing it with learned potentials"}, "values": {"infrared_active_lines": 36, "strongest_line_cm-1": 510, "its_intensity_km_per_mol": 1459, "total_intensity_km_per_mol": 7160, "highest_polar_longitudinal_frequency_cm-1": 840, "lines": [{"frequency_cm-1": 124, "symmetry": "B2u (∥ b)", "relative_intensity": 0, "raman_active": false, "kinetic_energy": "Y 38%, O 34%, Mn 24%"}, {"frequency_cm-1": 139, "symmetry": "B2g", "relative_intensity": null, "raman_active": true, "kinetic_energy": "Y 81%"}, {"frequency_cm-1": 146, "symmetry": "B3u (∥ a)", "relative_intensity": 1, "raman_active": false, "kinetic_energy": "Y 50%, Mn 22%, O 21%"}, {"frequency_cm-1": 152, "symmetry": "Au", "relative_intensity": null, "raman_active": false, "kinetic_energy": "Y 68%, O 15%"}, {"frequency_cm-1": 153, "symmetry": "B3g", "relative_intensity": null, "raman_active": true, "kinetic_energy": "Y 86%"}, {"frequency_cm-1": 155, "symmetry": "Ag", "relative_intensity": null, "raman_active": true, "kinetic_energy": "Y 93%"}, {"frequency_cm-1": 155, "symmetry": "Au", "relative_intensity": null, "raman_active": false, "kinetic_energy": "Mn 53%, O 30%"}, {"frequency_cm-1": 180, "symmetry": "B1u (∥ c)", "relative_intensity": 3, "raman_active": false, "kinetic_energy": "Mn 39%, Y 38%, O 20%"}, {"frequency_cm-1": 194, "symmetry": "B3u (∥ a)", "relative_intensity": 10, "raman_active": false, "kinetic_energy": "Y 41%, O 25%, Mn 23%"}, {"frequency_cm-1": 206, "symmetry": "Ag", "relative_intensity": null, "raman_active": true, "kinetic_energy": "Y 75%, O 20%"}, {"frequency_cm-1": 210, "symmetry": "B3g", "relative_intensity": null, "raman_active": true, "kinetic_energy": "O 57%, Mn 32%"}, {"frequency_cm-1": 210, "symmetry": "B2u (∥ b)", "relative_intensity": 0, "raman_active": false, "kinetic_energy": "Y 50%, O 23%, Mn 21%"}, {"frequency_cm-1": 210, "symmetry": "B1g", "relative_intensity": null, "raman_active": true, "kinetic_energy": "Y 84%"}, {"frequency_cm-1": 219, "symmetry": "B2u (∥ b)", "relative_intensity": 10, "raman_active": false, "kinetic_energy": "Y 61%, O 26%"}, {"frequency_cm-1": 224, "symmetry": "B3u (∥ a)", "relative_intensity": 5, "raman_active": false, "kinetic_energy": "Y 66%, O 17%"}, {"frequency_cm-1": 227, "symmetry": "B2g", "relative_intensity": null, "raman_active": true, "kinetic_energy": "O 52%, Mn 43%"}, {"frequency_cm-1": 234, "symmetry": "B1g", "relative_intensity": null, "raman_active": true, "kinetic_energy": "O 84%"}, {"frequency_cm-1": 247, "symmetry": "B1g", "relative_intensity": null, "raman_active": true, "kinetic_energy": "Y 89%"}, {"frequency_cm-1": 253, "symmetry": "B3u (∥ a)", "relative_intensity": 0, "raman_active": false, "kinetic_energy": "O 68%, Al 27%"}, {"frequency_cm-1": 254, "symmetry": "Ag", "relative_intensity": null, "raman_active": true, "kinetic_energy": "O 76%, Y 23%"}, {"frequency_cm-1": 270, "symmetry": "B2u (∥ b)", "relative_intensity": 0, "raman_active": false, "kinetic_energy": "O 53%, Al 38%"}, {"frequency_cm-1": 274, "symmetry": "B2g", "relative_intensity": null, "raman_active": true, "kinetic_energy": "Mn 37%, O 31%, Al 31%"}, {"frequency_cm-1": 276, "symmetry": "B3g", "relative_intensity": null, "raman_active": true, "kinetic_energy": "O 45%, Mn 37%, Al 16%"}, {"frequency_cm-1": 295, "symmetry": "Au", "relative_intensity": null, "raman_active": false, "kinetic_energy": "O 66%, Al 21%"}, {"frequency_cm-1": 302, "symmetry": "B3g", "relative_intensity": null, "raman_active": true, "kinetic_energy": "O 57%, Al 22%, Mn 21%"}, {"frequency_cm-1": 310, "symmetry": "B2g", "relative_intensity": null, "raman_active": true, "kinetic_energy": "O 55%, Mn 32%"}, {"frequency_cm-1": 315, "symmetry": "B3g", "relative_intensity": null, "raman_active": true, "kinetic_energy": "O 52%, Mn 47%"}, {"frequency_cm-1": 320, "symmetry": "B2u (∥ b)", "relative_intensity": 0, "raman_active": false, "kinetic_energy": "O 53%, Mn 24%, Al 18%"}, {"frequency_cm-1": 327, "symmetry": "B3u (∥ a)", "relative_intensity": 0, "raman_active": false, "kinetic_energy": "O 66%, Mn 18%"}, {"frequency_cm-1": 328, "symmetry": "B2g", "relative_intensity": null, "raman_active": true, "kinetic_energy": "O 65%, Mn 34%"}, {"frequency_cm-1": 333, "symmetry": "B1u (∥ c)", "relative_intensity": 4, "raman_active": false, "kinetic_energy": "O 94%"}, {"frequency_cm-1": 337, "symmetry": "B1u (∥ c)", "relative_intensity": 21, "raman_active": false, "kinetic_energy": "O 53%, Y 24%, Al 20%"}, {"frequency_cm-1": 344, "symmetry": "Au", "relative_intensity": null, "raman_active": false, "kinetic_energy": "O 86%"}, {"frequency_cm-1": 349, "symmetry": "Ag", "relative_intensity": null, "raman_active": true, "kinetic_energy": "Al 53%, O 38%"}, {"frequency_cm-1": 356, "symmetry": "B1g", "relative_intensity": null, "raman_active": true, "kinetic_energy": "O 39%, Al 37%, Mn 16%"}, {"frequency_cm-1": 369, "symmetry": "B3u (∥ a)", "relative_intensity": 0, "raman_active": false, "kinetic_energy": "O 61%, Mn 25%"}, {"frequency_cm-1": 370, "symmetry": "B2u (∥ b)", "relative_intensity": 17, "raman_active": false, "kinetic_energy": "O 82%"}, {"frequency_cm-1": 375, "symmetry": "B3g", "relative_intensity": null, "raman_active": true, "kinetic_energy": "O 62%, Mn 30%"}, {"frequency_cm-1": 378, "symmetry": "B2g", "relative_intensity": null, "raman_active": true, "kinetic_energy": "O 71%, Mn 17%"}, {"frequency_cm-1": 388, "symmetry": "Ag", "relative_intensity": null, "raman_active": true, "kinetic_energy": "O 73%, Mn 19%"}, {"frequency_cm-1": 397, "symmetry": "Au", "relative_intensity": null, "raman_active": false, "kinetic_energy": "O 89%"}, {"frequency_cm-1": 400, "symmetry": "B1g", "relative_intensity": null, "raman_active": true, "kinetic_energy": "O 60%, Al 25%"}, {"frequency_cm-1": 404, "symmetry": "B1u (∥ c)", "relative_intensity": 3, "raman_active": false, "kinetic_energy": "O 94%"}, {"frequency_cm-1": 426, "symmetry": "B3u (∥ a)", "relative_intensity": 19, "raman_active": false, "kinetic_energy": "O 67%, Al 20%"}, {"frequency_cm-1": 430, "symmetry": "B2u (∥ b)", "relative_intensity": 10, "raman_active": false, "kinetic_energy": "O 42%, Al 36%, Mn 19%"}, {"frequency_cm-1": 438, "symmetry": "Ag", "relative_intensity": null, "raman_active": true, "kinetic_energy": "Al 39%, Mn 30%, O 27%"}, {"frequency_cm-1": 448, "symmetry": "B2g", "relative_intensity": null, "raman_active": true, "kinetic_energy": "O 88%", "motion": "stretches Al–O"}, {"frequency_cm-1": 451, "symmetry": "B3g", "relative_intensity": null, "raman_active": true, "kinetic_energy": "O 93%", "motion": "stretches Al–O"}, {"frequency_cm-1": 458, "symmetry": "B3u (∥ a)", "relative_intensity": 31, "raman_active": false, "kinetic_energy": "O 67%, Al 32%"}, {"frequency_cm-1": 463, "symmetry": "B1g", "relative_intensity": null, "raman_active": true, "kinetic_energy": "O 40%, Al 33%, Mn 27%"}, {"frequency_cm-1": 479, "symmetry": "B3g", "relative_intensity": null, "raman_active": true, "kinetic_energy": "O 52%, Al 28%, Mn 19%", "motion": "stretches Mn–O"}, {"frequency_cm-1": 482, "symmetry": "Ag", "relative_intensity": null, "raman_active": true, "kinetic_energy": "O 83%"}, {"frequency_cm-1": 485, "symmetry": "B1g", "relative_intensity": null, "raman_active": true, "kinetic_energy": "O 57%, Al 43%"}, {"frequency_cm-1": 487, "symmetry": "B2u (∥ b)", "relative_intensity": 6, "raman_active": false, "kinetic_energy": "O 72%, Al 21%"}, {"frequency_cm-1": 497, "symmetry": "Ag", "relative_intensity": null, "raman_active": true, "kinetic_energy": "Al 55%, O 31%"}, {"frequency_cm-1": 498, "symmetry": "B2g", "relative_intensity": null, "raman_active": true, "kinetic_energy": "O 73%, Mn 15%", "motion": "stretches Mn–O"}, {"frequency_cm-1": 499, "symmetry": "B3u (∥ a)", "relative_intensity": 11, "raman_active": false, "kinetic_energy": "O 81%, Al 15%"}, {"frequency_cm-1": 502, "symmetry": "Au", "relative_intensity": null, "raman_active": false, "kinetic_energy": "O 75%, Mn 24%", "motion": "stretches Mn–O"}, {"frequency_cm-1": 502, "symmetry": "B2u (∥ b)", "relative_intensity": 0, "raman_active": false, "kinetic_energy": "O 93%"}, {"frequency_cm-1": 502, "symmetry": "B1u (∥ c)", "relative_intensity": 98, "raman_active": false, "kinetic_energy": "O 73%, Mn 26%", "motion": "stretches Mn–O"}, {"frequency_cm-1": 508, "symmetry": "B2g", "relative_intensity": null, "raman_active": true, "kinetic_energy": "O 74%, Al 17%", "motion": "stretches Mn–O"}, {"frequency_cm-1": 509, "symmetry": "B3g", "relative_intensity": null, "raman_active": true, "kinetic_energy": "O 97%", "motion": "stretches Mn–O"}, {"frequency_cm-1": 510, "symmetry": "B2u (∥ b)", "relative_intensity": 100, "raman_active": false, "kinetic_energy": "O 72%, Mn 24%", "motion": "stretches Mn–O"}, {"frequency_cm-1": 521, "symmetry": "Au", "relative_intensity": null, "raman_active": false, "kinetic_energy": "O 76%, Al 23%"}, {"frequency_cm-1": 531, "symmetry": "Ag", "relative_intensity": null, "raman_active": true, "kinetic_energy": "O 94%"}, {"frequency_cm-1": 533, "symmetry": "B3u (∥ a)", "relative_intensity": 2, "raman_active": false, "kinetic_energy": "O 80%"}, {"frequency_cm-1": 535, "symmetry": "B1u (∥ c)", "relative_intensity": 46, "raman_active": false, "kinetic_energy": "Al 52%, O 47%", "motion": "stretches Al–O"}, {"frequency_cm-1": 535, "symmetry": "B2g", "relative_intensity": null, "raman_active": true, "kinetic_energy": "O 88%", "motion": "stretches Mn–O"}, {"frequency_cm-1": 539, "symmetry": "B1g", "relative_intensity": null, "raman_active": true, "kinetic_energy": "O 79%"}, {"frequency_cm-1": 558, "symmetry": "B3g", "relative_intensity": null, "raman_active": true, "kinetic_energy": "O 87%", "motion": "stretches Mn–O"}, {"frequency_cm-1": 577, "symmetry": "B1g", "relative_intensity": null, "raman_active": true, "kinetic_energy": "O 86%"}, {"frequency_cm-1": 577, "symmetry": "B3u (∥ a)", "relative_intensity": 0, "raman_active": false, "kinetic_energy": "O 59%, Mn 26%", "motion": "stretches Mn–O"}, {"frequency_cm-1": 579, "symmetry": "Au", "relative_intensity": null, "raman_active": false, "kinetic_energy": "O 65%, Al 35%", "motion": "stretches Al–O"}, {"frequency_cm-1": 589, "symmetry": "B2u (∥ b)", "relative_intensity": 18, "raman_active": false, "kinetic_energy": "O 80%, Al 17%", "motion": "stretches Al–O"}, {"frequency_cm-1": 593, "symmetry": "B1u (∥ c)", "relative_intensity": 0, "raman_active": false, "kinetic_energy": "O 99%", "motion": "stretches Mn–O"}, {"frequency_cm-1": 603, "symmetry": "Ag", "relative_intensity": null, "raman_active": true, "kinetic_energy": "O 83%, Mn 17%", "motion": "stretches Mn–O"}, {"frequency_cm-1": 604, "symmetry": "B1g", "relative_intensity": null, "raman_active": true, "kinetic_energy": "O 77%, Mn 22%", "motion": "stretches Mn–O"}, {"frequency_cm-1": 622, "symmetry": "B2u (∥ b)", "relative_intensity": 0, "raman_active": false, "kinetic_energy": "O 61%, Al 21%, Mn 18%"}, {"frequency_cm-1": 629, "symmetry": "B3u (∥ a)", "relative_intensity": 0, "raman_active": false, "kinetic_energy": "O 85%", "motion": "stretches Al–O"}, {"frequency_cm-1": 659, "symmetry": "B3g", "relative_intensity": null, "raman_active": true, "kinetic_energy": "O 93%", "motion": "stretches Al–O and Mn–O"}, {"frequency_cm-1": 664, "symmetry": "B2g", "relative_intensity": null, "raman_active": true, "kinetic_energy": "O 93%", "motion": "stretches Al–O and Mn–O"}, {"frequency_cm-1": 665, "symmetry": "B1u (∥ c)", "relative_intensity": 16, "raman_active": false, "kinetic_energy": "O 87%", "motion": "stretches Mn–O and Al–O"}, {"frequency_cm-1": 665, "symmetry": "Ag", "relative_intensity": null, "raman_active": true, "kinetic_energy": "O 88%", "motion": "stretches Al–O"}, {"frequency_cm-1": 669, "symmetry": "B1g", "relative_intensity": null, "raman_active": true, "kinetic_energy": "O 93%", "motion": "stretches Al–O"}, {"frequency_cm-1": 675, "symmetry": "Au", "relative_intensity": null, "raman_active": false, "kinetic_energy": "O 97%", "motion": "stretches Mn–O"}, {"frequency_cm-1": 681, "symmetry": "B2u (∥ b)", "relative_intensity": 11, "raman_active": false, "kinetic_energy": "O 90%", "motion": "stretches Al–O and Mn–O"}, {"frequency_cm-1": 683, "symmetry": "Ag", "relative_intensity": null, "raman_active": true, "kinetic_energy": "O 91%", "motion": "stretches Al–O"}, {"frequency_cm-1": 686, "symmetry": "B3u (∥ a)", "relative_intensity": 28, "raman_active": false, "kinetic_energy": "O 87%", "motion": "stretches Al–O and Mn–O"}, {"frequency_cm-1": 728, "symmetry": "B1g", "relative_intensity": null, "raman_active": true, "kinetic_energy": "O 83%, Al 15%", "motion": "stretches Al–O"}, {"frequency_cm-1": 778, "symmetry": "B2u (∥ b)", "relative_intensity": 3, "raman_active": false, "kinetic_energy": "O 86%", "motion": "stretches Mn–O and Al–O"}, {"frequency_cm-1": 792, "symmetry": "B3u (∥ a)", "relative_intensity": 13, "raman_active": false, "kinetic_energy": "O 84%", "motion": "stretches Mn–O and Al–O"}, {"frequency_cm-1": 803, "symmetry": "Ag", "relative_intensity": null, "raman_active": true, "kinetic_energy": "O 90%", "motion": "stretches Al–O and Mn–O"}, {"frequency_cm-1": 812, "symmetry": "B1g", "relative_intensity": null, "raman_active": true, "kinetic_energy": "O 86%", "motion": "stretches Al–O and Mn–O"}]}, "ground_state": {"method": "r²SCAN+U", "program": "dft", "energy_above_hull_meV_per_atom": 0, "magnetic_order": "antiferromagnetic"}, "notes_on_the_results": {"notes": ["The second strongest line, at 502 cm⁻¹, is 98% as strong as the strongest, so a small error could make them change places.", "The Born charges, as means over directions and each element's atoms, are 3.73 for Y, 3.80 for Mn, 3.28 for Al and −2.16 for O. A line's dipole needn't follow from the mean Born charges, since their principal values run from 3.15 to 4.71 for Y, from 2.28 to 5.44 for Mn and from −3.05 to −0.86 for O."]}, "run_times": {"this_property": ["r²SCAN+U finite-difference Γ-point phonons with their ground state (64 atoms, 24 k-points, spin-polarised): 93 min on 16 vCPUs (Intel Xeon).", "r²SCAN+U single point with Berry-phase polarisation, 57 runs (64 atoms, 36 k-points, spin-polarised): 57 s to 4.8 min each on 16 vCPUs (Intel Xeon), summing to 1.8 h.", "HSE06 single point (64 atoms, 8 k-points, spin-polarised): 4.5 min on 16 vCPUs (Intel Xeon).", "HSE06 DFPT permittivity and Born charges with their ground state (64 atoms, 8 k-points, further k-points of its own for the field's response, spin-polarised): 32 min on 32 vCPUs (Intel Xeon).", "Together these used 72 vCPU-hours."]}}